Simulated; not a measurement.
{"formula": "Ni8Ga", "space_group": "I4/mmm", "property": "plasma frequency and Fermi velocity", "method": {"name": "r²SCAN", "program": "The DFT code and BoltzTraP2 26.3.1", "known_error": "In our tests on 28 metals, its plasma frequencies missed the measured ones by 13% in the median and were mostly too high, most of all in the magnets Fe and FeSn, at 1.7 and 2.6 times the measured."}, "notes": ["BoltzTraP2 interpolated the bands from 1380 irreducible k-points. The sums over the Fermi surface are at 300 K, without spin–orbit coupling. The plasma frequency is Drude's, unscreened. All electrons are taken to have one mean free path λ, which isn't calculated. Correlations that make electrons heavier are left out.", "These are the figures of the magnetic order that is given, and can change much with that order.", "The remaining notes are on the crystal's structure and ground state.", "r²SCAN can give a metal moments that are too large, or that the real one lacks, and can choose the wrong order."], "structure": {"cell": {"a": 7.421, "c": 3.512}, "sites": [["Ni", "8h", 0.3318, 0.3318, 0], ["Ni", "8i", 0.3355, 0, 0], ["Ga", "2a", 0, 0, 0]], "relaxed_in": "r²SCAN", "starting_structure": "a calculated one from the Alexandria database"}, "values": {"plasma_frequency_eV": 5.61, "rms_fermi_velocity_1e5_m_per_s": 3.83, "resistivity_times_mean_free_path_1e-16_ohm_m2": 7.39, "lowest_plasma_frequency_eV": 5.58, "highest_plasma_frequency_eV": 5.66, "resistivity_times_mean_free_path_along_best_axis_1e-16_ohm_m2": 7.23, "resistivity_times_mean_free_path_along_worst_axis_1e-16_ohm_m2": 7.47, "spin_polarisation_of_current_percent": 48}, "ground_state": {"method": "r²SCAN", "program": "dft", "energy_above_hull_meV_per_atom": 25, "magnetic_order": "ferromagnetic"}, "notes_on_the_results": {"notes": ["The plasma frequency is 5.58 eV in the ab plane and 5.66 along c, with a root mean square of 5.61.", "The resistivity times λ is 7.47 × 10⁻¹⁶ Ω m² in the ab plane and 7.23 along c, with a harmonic mean of 7.39.", "The mean plasma frequency is 4.82 eV for the majority spin and 2.87 eV for the minority spin, which add in squares. In these sums the two spins have 0.18 and 0.70 states per eV and atom, with root-mean-square velocities of 7.26 and 2.20 × 10⁵ m/s. With one relaxation time, the current's spin polarisation is 48%, in favour of the majority spin."]}, "run_times": {"this_property": ["r²SCAN single point with band energies, 10 runs (9 atoms, 1,029 k-points, spin-polarised): from 16 s (bands at 460 k-points) to 29 s (bands at 320 k-points) on 16 vCPUs (AMD EPYC), summing to 3.5 min.", "BoltzTraP2, band interpolation and Boltzmann transport, 4 runs (9 atoms): from 25 s (18 bands, 513 irreducible k-points) to 40 s (18 bands, 1,380 irreducible k-points) on 4 vCPUs (Intel Xeon), summing to 2.0 min.", "Together these used 64 vCPU-minutes."]}}